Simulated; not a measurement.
{"material": "amorphous SiO₂/largely crystalline HfO₂ with an oxide layer of 75% V and 25% Ca", "family": "dipole layers between amorphous silica and largely crystalline hafnia", "design": {"dopant": "Ca", "codopant": "V", "share": 75}, "added_cations_1e14_per_cm2": {"Ca": 1.81, "V": 5.44}, "method": "Learned potentials made this structure. NEP89 quenched the two films, and PET-MAD relaxed them, and then, with every mass set to 25 u, melted the middle of the stack at 5000 K, held it at 3200 K for 4.5 ps, cooled it to 1400 K in 9 ps and then to 100 K, and relaxed it. r²SCAN at 500 eV (PAW, Γ point, dipole correction) then relaxed it for up to 12 steps, towards 0.12 eV/Å. Atoms tagged 0 stayed where the potentials put them, and those tagged 2 moved as one body. The undoped stacks' and crystalline oxides' values were calculated beforehand in the DFT code, with the same PAW files. A threshold shift is the vacuum step of a blank, which is the same stack with a layer of HfO₂, less this stack's.", "check_against_measurements": "This method missed its check: for six elements, differences between mean shifts were 0.32 V off, where 0.25 was allowed and predicting no change gives 0.44. That supports a large change's direction, and not its size. The other quantities are unchecked. No measured shift was compared for Ca. No measured shift was compared for V.", "limits": "There is no silicon channel, gate metal or fixed charge, and the layer was put at the interface by hand. The potentials have no explicit long-range electrostatics. PET-MAD's energies favour large dipoles more than r²SCAN's do, so it probably exaggerates differences between layers. The slab's free faces can set its gap. The melt's height is fixed by an assumed volume for each oxide, which the added thickness mostly repeats.", "note": "This is one small glass. Its step scatters from glass to glass by 0.6 to 1.2 V, depending on the layer, so only the mean of many is a prediction. A state's shares are as the DFT code divides it among the atoms, and another division would give other shares.", "zero_of_the_shifts": "The blank only adds HfO₂ to HfO₂, which should shift nothing, yet its vacuum step lies 0.26 ± 0.05 V from that of the stack with no layer, for an unknown cause. So the zero of these shifts is unsure by about that much, and those from the blank were mostly more negative than the measured ones.", "threshold_shift_of_all_cells_V": {"mean": -0.392, "standard_error": 0.072, "cells": 125, "mean_from_the_stack_with_no_layer": -0.116}, "r2SCAN": {"vacuum_step_hafnia_less_silica_eV": -0.922, "slab_gap_eV": 1.683, "highest_filled_state_shares": {"Si": 0.0, "O": 0.93, "Hf": 0.03, "V": 0.02, "Ca": 0.02}, "lowest_empty_state_shares": {"Si": 0.01, "O": 0.24, "Hf": 0.0, "V": 0.75, "Ca": 0.0}, "threshold_shift_V": -0.325, "largest_force_left_eV_per_angstrom": 0.102, "dopants": {"Ca": {"effective_coordination_number": 4.55, "oxygen_bond_angstrom": 2.36, "share_of_its_oxygens_on_Si": 0.33, "share_of_its_oxygens_on_Hf": 0.56}, "V": {"effective_coordination_number": 4.1, "oxygen_bond_angstrom": 1.751, "share_of_its_oxygens_on_Si": 0.12, "share_of_its_oxygens_on_Hf": 0.77}}, "Si_O_Si_bridges": 45, "oxygens_on_one_Si": 6, "O_O_bonds": 0}, "structure_from_the_learned_potentials": {"cell_angstrom": [10.5, 10.5, 30.0], "elements": "Si O O O O O O Si O Si O O Si O Si Si O O O O O O O Si O Si Si Si O Si O O Si O Si O O O Si Si O O O O O O Si Si O O O O O O Si Si O O O O O Si Si O O O O Si O Si O Si Hf O O Hf O O Hf Hf Hf O O Hf O O Hf O O O O O O Hf Hf O O Hf O O O O O O O O Hf O O Hf O O Hf Hf O O Hf O O O O O O Hf O Hf O O O Hf O O O Hf Hf Hf Hf O O O O O Hf Hf V O Ca O O O V O O O O O O O O Ca O V O O O V V V O", "tags": "1110101010101110100110010101011000111110100101100001110011010011010000012111122211122211212122121112111211122212212212112221211112122121212122221111111111111111111111111", "positions_angstrom": [[8.478, 3.557, 11.774], [2.71, 10.363, 11.555], [10.108, 3.384, 11.746], [4.388, 4.452, 6.32], [2.532, 7.671, 11.842], [7.135, 4.186, 6.252], [2.14, 2.505, 12.016], [8.097, 5.47, 6.628], [7.464, 2.35, 12.174], [2.338, 1.19, 6.064], [6.363, 1.396, 10.033], [5.652, 2.505, 7.697], [5.439, 7.176, 9.879], [6.88, 6.429, 10.188], [9.083, 5.873, 13.545], [0.326, 8.301, 8.689], [8.151, 8.65, 11.803], [5.387, 7.601, 8.297], [7.51, 8.94, 7.23], [6.438, 0.003, 12.251], [9.918, 6.025, 17.451], [2.685, 3.723, 8.032], [7.8, 0.941, 7.821], [1.128, 3.498, 11.161], [9.202, 10.196, 5.675], [6.232, 1.442, 11.638], [0.176, 9.542, 6.006], [3.04, 6.071, 11.508], [9.549, 5.746, 5.927], [3.217, 1.433, 11.393], [9.986, 5.362, 14.787], [5.148, 8.707, 6.035], [6.307, 1.23, 8.469], [0.181, 9.492, 7.621], [1.839, 9.014, 11.185], [3.715, 5.622, 12.86], [9.688, 7.976, 9.824], [4.093, 6.328, 10.258], [7.358, 5.135, 9.345], [5.132, 10.328, 6.292], [8.246, 4.663, 12.907], [1.743, 5.409, 6.092], [5.978, 4.854, 8.533], [1.802, 5.008, 11.103], [0.517, 6.892, 7.899], [3.368, 1.737, 9.798], [9.948, 4.81, 16.339], [0.481, 6.482, 6.325], [0.49, 7.967, 5.539], [2.345, 2.781, 5.606], [3.814, 0.568, 5.746], [5.572, 8.437, 10.923], [1.64, 8.755, 9.59], [9.822, 6.73, 12.36], [2.765, 4.144, 6.462], [6.256, 7.944, 6.967], [7.945, 4.017, 10.324], [6.148, 8.339, 13.553], [8.501, 5.274, 8.203], [4.677, 1.814, 12.02], [6.557, 0.323, 5.629], [7.849, 10.387, 6.56], [6.589, 8.926, 12.108], [0.342, 9.11, 11.85], [1.267, 0.123, 5.434], [1.01, 2.802, 9.691], [5.297, 0.058, 7.917], [2.272, 2.344, 8.777], [1.971, 1.234, 7.647], [5.749, 4.013, 7.143], [7.004, 6.656, 6.348], [9.612, 8.099, 11.46], [10.039, 2.218, 24.13], [2.156, 0.839, 20.832], [1.913, 3.943, 20.964], [6.753, 3.11, 16.093], [6.098, 0.365, 20.596], [3.641, 3.966, 24.557], [2.198, 7.465, 23.035], [4.789, 5.715, 24.123], [5.751, 8.827, 20.438], [2.727, 2.202, 15.724], [7.053, 7.283, 20.957], [10.037, 5.717, 24.139], [6.039, 5.716, 22.538], [6.081, 0.465, 24.505], [5.92, 2.497, 20.502], [1.364, 7.872, 17.198], [8.889, 7.468, 24.566], [1.575, 9.523, 19.177], [8.892, 0.474, 24.565], [7.784, 1.822, 19.824], [8.89, 3.966, 24.561], [4.787, 9.212, 24.129], [6.815, 0.457, 18.484], [0.788, 9.21, 22.554], [8.011, 9.944, 14.526], [5.104, 6.138, 16.914], [6.561, 2.846, 18.072], [0.832, 3.968, 24.503], [6.811, 9.062, 18.85], [4.648, 6.957, 20.342], [3.85, 6.333, 15.48], [3.316, 9.214, 22.741], [8.209, 0.513, 17.054], [0.724, 3.854, 16.448], [1.13, 1.976, 16.961], [8.568, 2.218, 22.741], [0.832, 0.467, 24.504], [7.454, 7.467, 23.032], [1.874, 2.494, 18.83], [3.64, 7.465, 24.556], [10.039, 9.216, 24.141], [0.592, 5.744, 20.524], [8.567, 9.219, 22.754], [3.313, 5.716, 22.74], [2.674, 7.778, 18.904], [0.795, 2.216, 22.548], [9.979, 2.216, 18.443], [6.107, 4.819, 15.617], [0.787, 5.72, 22.552], [3.319, 2.214, 22.747], [6.081, 3.972, 24.504], [0.482, 2.186, 20.361], [3.641, 0.463, 24.56], [0.145, 9.071, 20.469], [4.222, 1.86, 19.491], [6.498, 7.883, 16.172], [4.274, 7.662, 17.867], [7.455, 0.468, 23.037], [9.913, 4.067, 20.253], [8.566, 5.718, 22.751], [6.08, 7.462, 24.5], [3.184, 4.026, 19.232], [7.452, 3.968, 23.032], [8.467, 3.464, 18.922], [4.787, 2.215, 24.136], [1.886, 7.543, 20.901], [6.041, 2.222, 22.553], [3.96, 9.592, 19.674], [0.831, 7.468, 24.513], [6.042, 9.211, 22.547], [2.203, 3.965, 23.031], [2.204, 0.464, 23.033], [10.175, 7.794, 17.217], [10.03, 0.445, 20.677], [3.913, 7.853, 14.009], [3.873, 10.223, 14.971], [9.249, 8.235, 15.823], [7.926, 6.736, 14.243], [7.524, 8.234, 14.97], [5.188, 2.198, 15.179], [9.685, 8.695, 18.511], [2.033, 5.768, 19.043], [4.102, 4.53, 17.581], [7.229, 4.11, 20.814], [2.737, 0.551, 17.551], [4.771, 4.268, 20.463], [0.004, 0.789, 15.704], [3.786, 4.2, 14.704], [9.834, 7.22, 20.59], [5.996, 5.845, 20.42], [5.325, 0.527, 17.177], [8.203, 2.14, 14.938], [6.465, 5.73, 18.823], [4.097, 0.989, 15.97], [8.805, 0.67, 15.49], [3.033, 0.495, 19.307], [8.598, 4.013, 16.846]]}, "structure_after_r2SCAN": {"cell_angstrom": [10.5, 10.5, 30.0], "elements": "Si O O O O O O Si O Si O O Si O Si Si O O O O O O O Si O Si Si Si O Si O O Si O Si O O O Si Si O O O O O O Si Si O O O O O O Si Si O O O O O Si Si O O O O Si O Si O Si Hf O O Hf O O Hf Hf Hf O O Hf O O Hf O O O O O O Hf Hf O O Hf O O O O O O O O Hf O O Hf O O Hf Hf O O Hf O O O O O O Hf O Hf O O O Hf O O O Hf Hf Hf Hf O O O O O Hf Hf V O Ca O O O V O O O O O O O O Ca O V O O O V V V O", "tags": "1110101010101110100110010101011000111110100101100001110011010011010000012111122211122211212122121112111211122212212212112221211112122121212122221111111111111111111111111", "positions_angstrom": [[8.469, 3.592, 11.784], [2.711, 10.351, 11.542], [10.094, 3.381, 11.746], [4.388, 4.452, 6.32], [2.498, 7.672, 11.816], [7.135, 4.186, 6.252], [2.105, 2.472, 12.004], [8.097, 5.47, 6.628], [7.419, 2.416, 12.171], [2.338, 1.19, 6.064], [6.365, 1.454, 10.019], [5.652, 2.505, 7.697], [5.428, 7.178, 9.881], [6.872, 6.438, 10.182], [9.084, 5.96, 13.487], [0.326, 8.301, 8.689], [8.14, 8.659, 11.772], [5.387, 7.601, 8.297], [7.51, 8.94, 7.23], [6.47, 0.038, 12.17], [9.974, 6.229, 17.372], [2.685, 3.723, 8.032], [7.8, 0.941, 7.821], [1.115, 3.488, 11.161], [9.202, 10.196, 5.675], [6.217, 1.486, 11.621], [0.176, 9.542, 6.006], [3.028, 6.071, 11.519], [9.549, 5.746, 5.927], [3.202, 1.426, 11.39], [10.025, 5.513, 14.721], [5.148, 8.707, 6.035], [6.307, 1.23, 8.469], [0.181, 9.492, 7.621], [1.825, 9.018, 11.165], [3.689, 5.664, 12.884], [9.663, 8.006, 9.787], [4.093, 6.323, 10.274], [7.357, 5.145, 9.346], [5.132, 10.328, 6.292], [8.254, 4.718, 12.9], [1.743, 5.409, 6.092], [5.978, 4.854, 8.533], [1.806, 4.99, 11.105], [0.517, 6.892, 7.899], [3.359, 1.734, 9.797], [9.979, 5.0, 16.279], [0.481, 6.482, 6.325], [0.49, 7.967, 5.539], [2.345, 2.781, 5.606], [3.814, 0.568, 5.746], [5.556, 8.449, 10.906], [1.64, 8.748, 9.574], [9.837, 6.744, 12.266], [2.765, 4.144, 6.462], [6.256, 7.944, 6.967], [7.958, 4.045, 10.327], [6.132, 8.431, 13.528], [8.501, 5.274, 8.203], [4.66, 1.808, 12.006], [6.557, 0.323, 5.629], [7.849, 10.387, 6.56], [6.581, 8.961, 12.075], [0.324, 9.144, 11.807], [1.267, 0.123, 5.434], [1.003, 2.8, 9.684], [5.297, 0.058, 7.917], [2.272, 2.344, 8.777], [1.971, 1.234, 7.647], [5.749, 4.013, 7.143], [7.004, 6.656, 6.348], [9.598, 8.126, 11.417], [10.025, 2.445, 24.028], [2.144, 1.043, 20.736], [1.906, 4.164, 20.854], [6.765, 3.327, 15.997], [6.044, 0.599, 20.483], [3.628, 4.194, 24.454], [2.185, 7.693, 22.933], [4.776, 5.942, 24.021], [5.738, 9.051, 20.344], [2.7, 2.359, 15.648], [7.044, 7.494, 20.842], [10.024, 5.944, 24.036], [6.025, 5.943, 22.436], [6.067, 0.692, 24.402], [5.891, 2.721, 20.394], [1.409, 8.089, 17.073], [8.876, 7.696, 24.463], [1.578, 9.745, 19.079], [8.879, 0.701, 24.463], [7.763, 2.045, 19.745], [8.877, 4.193, 24.458], [4.774, 9.44, 24.026], [6.802, 0.671, 18.395], [0.775, 9.438, 22.451], [7.976, 10.11, 14.447], [5.134, 6.371, 16.848], [6.548, 3.04, 17.969], [0.818, 4.196, 24.401], [6.848, 9.29, 18.797], [4.629, 7.181, 20.281], [3.853, 6.591, 15.452], [3.303, 9.441, 22.639], [8.163, 0.746, 16.926], [0.752, 4.038, 16.392], [1.1, 2.142, 16.88], [8.555, 2.446, 22.639], [0.819, 0.694, 24.401], [7.441, 7.695, 22.929], [1.86, 2.679, 18.736], [3.627, 7.692, 24.453], [10.026, 9.444, 24.038], [0.583, 5.963, 20.417], [8.554, 9.447, 22.652], [3.299, 5.943, 22.638], [2.686, 8.0, 18.812], [0.782, 2.444, 22.445], [9.956, 2.412, 18.348], [6.112, 5.035, 15.551], [0.773, 5.947, 22.449], [3.306, 2.442, 22.644], [6.068, 4.199, 24.401], [0.475, 2.389, 20.276], [3.628, 0.691, 24.457], [0.148, 9.289, 20.373], [4.194, 2.076, 19.379], [6.589, 8.052, 16.139], [4.321, 7.881, 17.834], [7.442, 0.696, 22.935], [9.909, 4.277, 20.156], [8.553, 5.946, 22.648], [6.067, 7.689, 24.397], [3.162, 4.236, 19.116], [7.438, 4.196, 22.929], [8.457, 3.671, 18.84], [4.774, 2.443, 24.034], [1.867, 7.771, 20.792], [6.028, 2.449, 22.451], [3.962, 9.814, 19.578], [0.818, 7.695, 24.411], [6.028, 9.439, 22.444], [2.19, 4.192, 22.928], [2.191, 0.692, 22.93], [10.226, 7.996, 17.104], [10.012, 0.658, 20.593], [3.884, 8.039, 13.936], [3.877, 10.414, 14.869], [9.306, 8.417, 15.687], [7.952, 6.88, 14.143], [7.584, 8.384, 14.906], [5.181, 2.393, 15.166], [9.723, 8.897, 18.383], [2.038, 5.991, 18.944], [4.083, 4.744, 17.464], [7.205, 4.349, 20.705], [2.697, 0.728, 17.446], [4.748, 4.491, 20.336], [-0.024, 0.978, 15.595], [3.732, 4.404, 14.83], [9.83, 7.441, 20.477], [5.983, 6.071, 20.331], [5.266, 0.68, 17.131], [8.192, 2.342, 14.811], [6.432, 5.956, 18.725], [4.078, 1.162, 15.901], [8.78, 0.869, 15.37], [3.021, 0.705, 19.204], [8.607, 4.234, 16.764]]}, "run_times": ["melt and quench of 2 cells with the learned potential PET-MAD, 64 runs (169 atoms): 3,159 to 12,857 s each on 4 vCPUs (AMD EPYC, Intel Xeon).", "r²SCAN relaxation, 128 runs (169 atoms): 112 to 1,063 s each on 16 vCPUs (AMD EPYC, Intel Xeon).", "HSE06 single point, 4 runs (169 atoms): 953 to 1,256 s each on 16 vCPUs (AMD EPYC, Intel Xeon)."]}